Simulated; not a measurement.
{"formula": "Mg", "space_group": "P6_3/mmc", "property": "relaxed structure and ground state", "method": {"name": "PBE0", "program": "dft", "in_general": "The crystal is relaxed with density functional theory in a plane-wave PAW code, using PBE0, a hybrid functional with a quarter of exact exchange, with spin. DFT starts from a learned potential's guess (PET-MAD or PET-OMat) where that lies near the starting structure, and from the starting structure too where the guess goes far. A few collinear magnetic orders are tried wherever a moment survives, and the relaxation keeps the starting symmetry unless such an order lowers it. All this is at 0 K, for perfectly ordered crystals, without zero-point energy, spin–orbit coupling, a Hubbard U or long-range dispersion forces. Here r²SCAN relaxes each crystal first and searches its magnetic orders. PBE0 then relaxes it again on a coarser k-mesh, and its energy is corrected to the usual mesh by the change that r²SCAN shows between the two. In HSE06, where we tested it, that leaves an error of about 2 meV per atom in an insulator, and up to 20 in a metal. Where both functionals give a crystal no moments and a gap of over 0.15 eV, and r²SCAN shows that the coarser mesh displaces its structure, that is corrected in the same way."}, "notes": ["PBE0 began from r²SCAN's result, and ran on a coarser k-mesh. Its energy is corrected to the usual mesh by the change that r²SCAN shows between the two, which in a metal leaves it uncertain by 5 to 20 meV per atom."], "values": {"volume_Å3_per_atom": 22.71, "density_g_per_cm3": 1.78, "formation_energy_eV_per_atom": 0.0, "band_gap_eV": 0.0, "magnetic_order": "none"}, "structure": {"cell": {"a": 3.197, "c": 5.13}, "sites": [["Mg", "2c", "1/3", "2/3", 0.25]], "relaxed_in": "PBE0", "starting_structure": "a measured one from the Crystallography Open Database", "before_relaxation": {"space_group": "P6_3/mmc", "cell": {"a": 3.209, "c": 5.21}, "sites": [["Mg", "2c", "1/3", "2/3", 0.25]]}}, "measured": ["Measured at 298 K: a = 3.209 Å and c = 5.210 Å (Straumanis, Journal of Applied Physics, 1949; COD 9012001). The relaxed volume is 2.3% smaller."], "notes_on_the_results": {"notes": ["Relaxed Mg: space group P6_3/mmc, 2 atoms in the primitive cell, 22.71 Å³ per atom, 1.78 g/cm³", "Neighbours: Mg has 12 Mg (6 at 3.16 and 6 at 3.20 Å) [anticuboctahedron].", "Formation energy: 0.000 eV per atom, from hcp Mg (space group P6_3/mmc).", "Magnetism: no moments.", "r²SCAN had relaxed the crystal to 22.58 Å³ per atom.", "Band gap (PBE0): none, so it is a metal."]}, "run_times": {"this_calculation": ["r²SCAN single point, 3 runs (2 atoms): from 1 s (1,152 k-points) to 3 s (5,733 k-points) on 4 vCPUs, summing to 7 s.", "r²SCAN relaxation, 2 runs (2 atoms): 9 s (2,560 k-points, 5 steps) and 13 s (5,733 k-points, 4 steps) on 4 vCPUs (Intel Xeon).", "PBE0 relaxation (2 atoms, 1,152 k-points, 4 steps): 39 s on 16 vCPUs (AMD EPYC).", "Together these used 12 vCPU-minutes."]}}